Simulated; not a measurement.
{"formula": "Mg3(PO4)2·8H2O", "space_group": "C2/m", "property": "electric field gradients and quadrupole couplings", "method": {"name": "r²SCAN+rVV10", "program": "dft", "known_error": "In our tests on 74 crystals, 83 quadrupole couplings of various elements lay typically 10% from the measured ones, and within 25% four times in five, though small ones can be far off."}, "notes": ["The gradients are for atoms at rest. Vzz is the tensor's principal value of largest size. A coupling is the size of eQVzz/h, for the isotope's tabulated quadrupole moment Q (Stone, IAEA, INDC(NDS)-0833, 2021). A site's number counts its element's sites in the structure's order.", "Our tests had no ²H. Where water or a CH₃, NH₃ or NH₄ group turns, a measured coupling is an average, and can be far smaller.", "The remaining notes are on the crystal's structure and ground state.", "The gap in r²SCAN+rVV10 is typically 20 to 30% too narrow, by our tests."], "caution": "Some of these results are doubtful; see the notes after them.", "values": {"sites": {"Mg1": {"Vzz_1e21_V_per_m2": -1.29, "asymmetry": 0.01, "Vzz_axis": "towards a neighbouring O", "isotope": "25Mg", "quadrupole_coupling_size_MHz": 6.23, "highest_NQR_line_MHz": 1.87}, "Mg2": {"Vzz_1e21_V_per_m2": 0.35, "asymmetry": 0.91, "Vzz_axis": "at 76° to its shortest bond (to O)", "isotope": "25Mg", "quadrupole_coupling_size_MHz": 1.7, "highest_NQR_line_MHz": 0.455}, "H1": {"Vzz_1e21_V_per_m2": 3.6, "asymmetry": 0.12, "isotope": "2H", "quadrupole_coupling_size_MHz": 0.249, "highest_NQR_line_MHz": 0.194}, "H2": {"Vzz_1e21_V_per_m2": 2.94, "asymmetry": 0.12, "isotope": "2H", "quadrupole_coupling_size_MHz": 0.203, "highest_NQR_line_MHz": 0.158}, "H3": {"Vzz_1e21_V_per_m2": 3.31, "asymmetry": 0.14, "isotope": "2H", "quadrupole_coupling_size_MHz": 0.229, "highest_NQR_line_MHz": 0.18}, "H4": {"Vzz_1e21_V_per_m2": 3.03, "asymmetry": 0.11, "isotope": "2H", "quadrupole_coupling_size_MHz": 0.21, "highest_NQR_line_MHz": 0.163}, "P": {"Vzz_1e21_V_per_m2": 1.13, "asymmetry": 0.47}, "O1": {"Vzz_1e21_V_per_m2": 8.23, "asymmetry": 0.12, "isotope": "17O", "quadrupole_coupling_size_MHz": 5.09, "highest_NQR_line_MHz": 1.52}, "O2": {"Vzz_1e21_V_per_m2": 9.39, "asymmetry": 0.26, "isotope": "17O", "quadrupole_coupling_size_MHz": 5.81, "highest_NQR_line_MHz": 1.72}, "O3": {"Vzz_1e21_V_per_m2": -13.4, "asymmetry": 0.83, "isotope": "17O", "quadrupole_coupling_size_MHz": 8.32, "highest_NQR_line_MHz": 2.26}, "O4": {"Vzz_1e21_V_per_m2": -11.6, "asymmetry": 0.81, "isotope": "17O", "quadrupole_coupling_size_MHz": 7.2, "highest_NQR_line_MHz": 1.96}, "O5": {"Vzz_1e21_V_per_m2": 8.79, "asymmetry": 0.05, "isotope": "17O", "quadrupole_coupling_size_MHz": 5.44, "highest_NQR_line_MHz": 1.63}}}, "structure": {"cell": {"a": 9.964, "b": 13.008, "c": 4.628, "beta": 104.97}, "sites": [["Mg", "2a", 0, 0, 0], ["Mg", "4g", 0, 0.3874, 0], ["H", "8j", 0.0381, 0.2152, 0.2825], ["H", "8j", 0.1261, 0.0824, 0.6376], ["H", "8j", 0.1289, 0.3009, 0.4863], ["H", "8j", 0.1895, 0.1285, 0.9572], ["P", "4i", 0.3143, 0, 0.3849], ["O", "4i", 0.1566, 0, 0.3759], ["O", "4i", 0.3961, 0, 0.7155], ["O", "8j", 0.1005, 0.273, 0.2821], ["O", "8j", 0.0998, 0.115, 0.8089], ["O", "8j", 0.1557, 0.4012, 0.7716]], "relaxed_in": "r²SCAN+rVV10", "starting_structure": "a calculated one from the Materials Project"}, "ground_state": {"method": "r²SCAN+rVV10", "program": "dft", "energy_above_hull_meV_per_atom": 0, "magnetic_order": "none"}, "notes_on_the_results": {"notes": ["Where the asymmetry is near 1, Vzz's sign and axis say little."]}, "run_times": {"this_property": ["r²SCAN+rVV10 single point with electric field gradients (37 atoms, 144 k-points): 13 s on 16 vCPUs (AMD EPYC)."]}}